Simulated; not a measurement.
{"formula": "Ni2RhPt6", "space_group": "C2/m", "property": "Bader charges", "method": {"name": "r²SCAN, with Bader's analysis of the density", "program": "our DFT code", "known_error": "In our tests on over 100 crystals, our DFT code's and VASP's mean charges of an element differed by 0.01 e in the median, and by about 0.3 e at most, in perchlorates, where our DFT code's match a calculation with all the electrons."}, "notes": ["Sites are numbered by element in the order of the structure's list, and are given only where an element's atoms differ by 0.05 e or more.", "A Bader charge is not an oxidation state: in a salt it's usually smaller, and in an alloy it also counts how the atoms share the space.", "Our own script averages the atoms' charges, and gives any maximum of the density on a bond between two like atoms of a non-metal or metalloid to those atoms.", "Electrons between the atoms, as in an electride, count as an atom's unless the density has a maximum there.", "The values leave out spin–orbit coupling.", "The remaining notes are on the crystal's structure and ground state.", "r²SCAN can give a metal moments that are too large, or that the real one lacks, and can choose the wrong order."], "structure": {"cell": {"a": 14.108, "b": 2.736, "c": 8.198, "beta": 124.97}, "sites": [["Ni", "4i", 0.336, 0, 0.6688], ["Rh", "2a", 0, 0, 0], ["Pt", "4i", 0.005, 0, 0.333], ["Pt", "4i", 0.3247, 0, 0.3418], ["Pt", "4i", 0.3357, 0, 0.9965]], "relaxed_in": "r²SCAN", "starting_structure": "a calculated one from the Alexandria database"}, "values": {"mean_charges_e": {"Ni": 0.52, "Rh": 0.09, "Pt": -0.19}, "charges_of_unlike_sites_e": {"Pt1": -0.19, "Pt2": -0.23, "Pt3": -0.15}, "mean_basin_volumes_Å3": {"Ni": 10.3, "Rh": 14.0, "Pt": 15.9}}, "ground_state": {"method": "r²SCAN", "program": "our DFT code", "energy_above_hull_meV_per_atom": 11, "magnetic_order": "antiferromagnetic"}, "run_times": {"this_property": ["Our DFT code, r²SCAN single point with Bader charges (18 atoms, 324 k-points, spin-polarised): 76 s on 16 vCPUs (AMD EPYC)."]}}